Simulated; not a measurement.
{"formula": "TaB", "space_group": "Cmcm", "property": "dilute substitutional solute", "of": {"solute": "Al"}, "method": {"name": "r²SCAN supercell, relaxed in a fixed cell and corrected for its strain", "program": "dft", "known_error": "In pure non-magnetic metals, plain r²SCAN missed 22 measured heats of solution by 0.13 eV on average and up to 0.5, 32 changes of volume by 0.6 Å³ and up to 3.8, with transition metals' the worst, and 18 bindings with a vacancy by 0.07 eV and up to 0.2, and all three heats at saturation were 0.3 to 0.7 eV too high; no compound was checked."}, "notes": ["One atom of Al took the place of one of Ta or B in a supercell of 68 atoms that repeats every 9.3 Å, and the atoms were relaxed in the fixed cell. Each of two unlike sites was calculated.", "The values leave out spin–orbit coupling."], "values": {"replaces": "Ta", "heat_of_solution_from_its_element_eV": 1.03, "chemical_potential_of_the_replaced_atom_for_that_heat_from_its_element_eV": -1.28, "heat_of_solution_at_saturation_eV": 1.1, "change_of_volume_Å3_per_solute_atom": -2.4}, "structure": {"cell": {"a": 3.279, "b": 8.683, "c": 3.155}, "sites": [["Ta", "4c", 0, 0.1455, 0.25], ["B", "4c", 0, 0.44, 0.25]], "relaxed_in": "r²SCAN", "starting_structure": "a measured one from the Crystallography Open Database"}, "ground_state": {"method": "r²SCAN", "program": "dft", "energy_above_hull_meV_per_atom": 0, "magnetic_order": "none"}, "notes_on_the_results": {"notes": ["Its heat of solution on Ta is 1.03 eV, counted from fcc Al (space group Fm-3m). That is for the growth of the host that favours the solute most, with a chemical potential, counted from the element at 0 K, of −1.28 eV for Ta, in equilibrium with solid Ta₅B₆ from the Materials Project. The heat would be 1.55 eV on B, in the growth that favours each. So those differences needn't be site preferences. The Al prefers the site of Ta to that of B by 1.62 eV where the host is grown poorest in Ta, and the site of B to that of Ta by 0.60 eV where it is poorest in B. At saturation the heat on Ta is 1.10 eV, with chemical potentials, counted from the elements at 0 K, of −0.07 eV for Al and −1.28 eV for Ta, in equilibrium with solid Ta₅B₆ from the Materials Project and solid TaAl₃ from the Materials Project. The higher the heat at saturation, the less dissolves.", "With the Al on Ta, relaxing moves the nearest atoms: 7 B by under 0.01 Å on average. The Al stays on the site, and as nearest neighbours has 7 B at 2.39 to 2.60 Å. By the cell's stress and the host's bulk modulus, each atom of Al would shrink the crystal by 2.4 Å³, or 21% of a mean atom's volume. This state has no moments, and no run started with one on the solute.", "On B the Al would change the volume by +9.8 Å³, and has 2 B at 2.07 Å and 4 Ta at 2.47 Å.", "No site between the atoms was calculated. Each cell was relaxed again after the Al had been pushed 0.3 Å off its place, so that no symmetry could hold it. That gained no more than 0.02 eV. A lower form may still have been missed. Zero-point motion and the entropy of vibrations are left out."]}, "run_times": {"this_property": ["Choice of a supercell: 2 s on 16 vCPUs (Intel Xeon).", "r²SCAN single point (4 atoms, 3,570 k-points): 32 s on 4 vCPUs (AMD EPYC).", "r²SCAN single point, 6 runs: from 15 s (4 atoms, 3,570 k-points) to 4.9 min (68 atoms, 210 k-points) on 16 vCPUs (AMD EPYC), summing to 13 min.", "r²SCAN relaxation in a fixed cell, 6 runs (68 atoms, 3×3×3 k-mesh): from 52 s (4 steps) to 94 s (5 steps) on 16 vCPUs (AMD EPYC), summing to 7.8 min.", "Together these used 5.6 vCPU-hours.", "Its runs, timed or not, include those on the perfect crystal, but not any shared ones behind its elements' energies and its competing phases."]}}